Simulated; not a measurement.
{"formula": "ScZrCSe", "space_group": "P-6m2", "property": "optical response and colour of a metal", "method": {"name": "r²SCAN", "program": "dft", "known_error": "In our tests on 21 metals, its reflectance near 633 nm missed the measured one by 4 percentage points in the median, but by 19 to 28 in copper, TiN and AuAl₂, and in an earlier test by 38 in VN."}, "notes": ["The spectrum is that of independent particles, without local fields or spin–orbit coupling. The free electrons' damping isn't calculated, but taken as 0.1 eV. The transitions between bands are smeared by 0.1 eV, and their lifetimes, which would smooth peaks and dips, are left out.", "A reflectance is a flat surface's at normal incidence, and the colour is that of its mirror reflection in daylight. They and ε are means over polarisations. The film is free-standing and has that mean ε, and the sunlight is AM1.5G. The sphere is far smaller than the wavelength, and a value for a range is a mean over photon energy. The dip is the lowest clear local minimum from 390 to 750 nm, and its place is only rough.", "The lowest plasmon is taken as the first energy at which ε₁ rises through zero with an ε₂ under 2, or under 5 if that zero is sharp. The strongest peak of energy loss can lie far higher. Over 8 eV ε₁ often grazes zero, so the plasmon can be many eV wide, and another zero could have counted. Its energy hasn't been tested against measurement."], "structure": {"cell": {"a": 3.486, "c": 12.473}, "sites": [["Sc", "2g", 0, 0, 0.3518], ["Zr", "2h", "1/3", "2/3", 0.1567], ["C", "2i", "2/3", "1/3", 0.2492], ["Se", "1a", 0, 0, 0], ["Se", "1d", "1/3", "2/3", 0.5]], "relaxed_in": "r²SCAN", "starting_structure": "a calculated one from the Open Quantum Materials Database"}, "values": {"unscreened_plasma_energy_of_free_electrons_eV": 3.22, "least_unscreened_plasma_energy_over_polarisations_eV": 1.17, "polarisation_of_plasmon_and_onset": "across c", "lowest_plasmon_eV": 19.31, "interband_onset_eV": null, "reflectance_percent": {"450 nm": 40, "550 nm": 42, "633 nm": 38, "650 nm": 40}, "permittivity_at_633_nm": {"ε1": 7.6, "ε2": 9.4}, "dip_in_reflectance": {"wavelength_nm": 610, "reflectance_percent": 36}, "interband_ε2": {"0.5 eV": 1.1, "0.75 eV": 0.83, "1 eV": 4.3, "1.25 eV": 7.7, "1.5 eV": 11, "2 eV": 8.7, "3 eV": 11, "5 eV": 10}, "colour_CIELAB": {"L*": 70, "a*": -6, "b*": 1, "C*": 6}, "sunlight_absorbed_by_an_opaque_piece_percent": 59, "daylight_through_a_10_nm_film_percent": 35, "width_of_hyperbolic_range_eV": 0.26, "absorption_of_a_small_sphere_in_water_um2_per_um3": {"400 to 700 nm": 14, "700 to 1350 nm": 4.7}, "mean_interband_ε2_from_800_to_2500_nm": 4.9}, "ground_state": {"method": "r²SCAN", "program": "dft", "energy_above_hull_meV_per_atom": 54, "magnetic_order": "none"}, "notes_on_the_results": {"notes": ["The free electrons' plasma energy is 3.22 eV (3.9 across c and 1.2 along c). The plasmon is given for light polarised across c, where the crystal conducts best. That polarisation's ε₁ first rises through zero at 0.86 eV, but with an ε₂ of 5.7 that is too damped to count as a plasmon. The lowest zero that is sharp, or has little loss, is the plasmon at 19.31 eV.", "Up to 8 eV, the mean ε₂ of the transitions between bands has local peaks of 13 at 1.7 eV, 14 at 2.4 eV and 10 at 5.0 eV. For light polarised across c, the ε₂ of the transitions between bands is already over 1 at 0.3 eV, the lowest energy that is looked at, so no onset is given. But it falls under 1 higher up. Counting only energies below 5 eV, it stays there longest from 0.45 eV, and that stretch ends at 0.73 eV. A clear window, in which it stays under 1 just above the plasmon, is looked for only where the plasmon lies under 5 eV.", "Between 0.5 and 5 eV, a small sphere of it in water absorbs with its most prominent peak at 0.80 eV, where its cross-section for each volume is 12 μm² per μm³ and ε is −3.4 + 5.0i for the polarisation that absorbs most. By 5 eV that cross-section has risen further, to 36. The sphere's plasmon needs ε₁ near −3.5 and a small ε₂.", "From 0.52 eV to 0.78 eV the crystal is hyperbolic: ε₁ is negative for one polarisation and positive for another, and in both larger in size than ε₂. The loss matters least at 0.57 eV, where ε is −29 + 7.9i across c and 5.5 + 1.3i along c. Its lower end is set by the positive ε₁, and just beyond it ε is 2.2 + 3.1i along c. Its upper end is set by the negative ε₁, and just beyond it ε is −4.1 + 4.9i across c."]}, "run_times": {"this_property": ["r²SCAN single point with independent-particle optics (8 atoms, 588 k-points, 104 bands, k·p interpolation between the k-points): 60 s on 4 vCPUs (Intel Xeon)."]}}